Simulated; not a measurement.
{"formula": "Tl2CdSnCl6", "space_group": "R-3", "property": "band gap", "method": {"name": "HSE06, without phonons or spin–orbit coupling, but for the values that name the coupling", "program": "dft", "known_error": "In our tests on 150 semiconductors to which it gave 1 to 4 eV, HSE06 missed the measured gap by 0.3 eV on average, and was up to about 1 eV too narrow in ionic ones."}, "notes": ["The change that spin–orbit coupling makes to the gap is from HSE06 made self-consistent with it.", "In our tests on five halides of Tl or Pb, HSE06's gap with the coupling was 0.4 to 1.0 eV narrower than the measured one.", "Coordinates of k are in the reciprocal axes of the conventional cell."], "caution": "The crystal's structure or ground state is in some doubt; see the notes after the results.", "structure": {"cell": {"a": 7.581, "c": 17.45}, "sites": [["Tl", "6c", 0, 0, 0.2373], ["Cd", "3a", 0, 0, 0], ["Sn", "3b", 0, 0, 0.5], ["Cl", "18f", 0.02, 0.4281, 0.7515]], "relaxed_in": "r²SCAN+rVV10", "starting_structure": "a calculated one from the Alexandria database"}, "values": {"band_gap_eV": 3.11, "gap_type": "indirect", "valence_top_at": "zone-boundary point k = (0, 0.5, 1)", "conduction_bottom_at": "zone-boundary point k = (0.5, 0, 0.5)", "least_direct_gap_eV": 3.66, "least_direct_gap_at": "zone-boundary point k = (0.5, 0, 0.5)", "band_gap_with_spin_orbit_eV": 3.07, "least_direct_gap_with_spin_orbit_eV": 3.62}, "ground_state": {"method": "r²SCAN+rVV10", "program": "dft", "energy_above_hull_meV_per_atom": 49, "band_gap_eV": 2.57, "band_gap_with_spin_orbit_eV": 2.54, "magnetic_order": "none"}, "notes_on_the_results": {"notes": ["The remaining notes are on the crystal's structure and ground state.", "The crystal's relaxation moved far from the starting structure.", "The crystal's relaxation began in space group R3 with 10 atoms in the primitive cell, and ended within 0.03 Å of the higher symmetry of space group R-3."]}, "run_times": {"this_property": ["HSE06 single point with band energies, 2 runs (10 atoms): 16 s (16 k-points, bands at 1 k-point) and 28 s (50 k-points, bands at 3 k-points) on 16 vCPUs (Intel Xeon).", "HSE06+SOC single point with band energies (10 atoms, 16 k-points, bands at 1 k-point): 49 s on 16 vCPUs (AMD EPYC).", "Together these used 25 vCPU-minutes."]}}